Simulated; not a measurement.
{"layers_of": "CH3O", "formula": "CH3O", "series": "Only the coverage changes.", "face": "PtSi(011)", "about": "Part of a network of reactions for the thermal atomic layer deposition of PtSi on itself. The slab was cut from the crystal at rev-vdW-DF2's lattice (a = 5.657, b = 3.626, c = 5.967 Å), and is 8.2 Å thick, with its lowest 50% of atoms held and Si outermost. In rev-vdW-DF2 it had the lowest surface energy of 37 endings of 9 low-index faces that aren't polar, each in its smallest cell, at chemical potentials midway between those of the film's equilibria with its two neighbouring solids. In rev-vdW-DF2's tests of this slab with Cl, CO and an adatom, a finer k-mesh than the energies' moved an energy of adsorption by up to 0.02 eV (1.4%), and more held layers by 0.11 eV (9.7%), where the percentages are of those energies' mean size.", "method": "Plane-wave PAW DFT in our DFT code. rev-vdW-DF2 made the structures and vibrations, from starts that learned potentials proposed, and r²SCAN+rVV10, optB88-vdW and RPBE are single points on those structures. optB88-vdW is close kin to rev-vdW-DF2, so their agreement shows little. RPBE has no dispersion, so it binds large fragments too weakly, to the slab and to each other. A star marks what is adsorbed. Energies are electronic, with no zero-point energy unless they say so. PET-MAD ran with D3 dispersion. The slab is Pt48Si48, with its lowest 48 atoms held, in a cell of 1.58 nm² by 25 Å, with a dipole correction. Its k-mesh is 2×2 shifted for structures and 2×2 shifted for energies, which are extrapolated from a Gaussian smearing of 0.2 eV. Each energy had a search for lower electronic states. rev-vdW-DF2's also tested for a magnet, and the other methods have spin only where it found one. Each layer is the lowest that was found with every copy whole and touching the slab, and with no atom of the slab over about 1.8 Å from its site. It has to repeat with the cell, so an order that doesn't fit is missed. Copies may not come within bonding distance, of about 1.25 single bonds, except by metal, Si or B atoms, or as bare P. Nothing here tests a layer against breaking up, or against a compound of the film.", "known_errors": ["Against 9 binding energies of H, O and small molecules on Ru, Rh and Ir, derived from measurements, the mean absolute error was 0.33 eV (29% of the mean size) in rev-vdW-DF2, 0.49 (43%) in r²SCAN+rVV10, 0.33 (29%) in optB88-vdW and 0.29 (25%) in RPBE. In rev-vdW-DF2, all of them were too strong. RPBE's error is mostly that of NH₃ and two alkanes, which it binds too weakly or not at all. In rev-vdW-DF2, 7 differences between them of over 0.2 eV (0.61 on average) were 25% off, and 100% had the right sign. So rev-vdW-DF2 missed our pass mark (0.2 eV and 25%, with differences under 50% off and 85% right in sign). Trends between faces are barely tested. No measured case had a halogen, a precursor or a large ligand, or was on Mo or a compound.", "Against the 7 densest layers seen in vacuum on Ru and Rh, the mean absolute error was 0.10 of a layer (17% of the mean size) in rev-vdW-DF2, 0.14 (23%) in r²SCAN+rVV10, 0.10 (17%) in optB88-vdW and 0.08 (14%) in RPBE. Ours end where one more molecule binds by under 30 kT, partly at assumed temperatures, and Cl's and Br's were 56% and 31% too dense in rev-vdW-DF2, though slow sticking may limit the measured ones. Against 2 measured falls of binding with coverage on Ru, the mean absolute error was 0.18 eV (41% of the mean size) in rev-vdW-DF2, 0.15 (34%) in r²SCAN+rVV10, 0.18 (40%) in optB88-vdW and 0.07 (16%) in RPBE. So rev-vdW-DF2 met our pass mark (20% in the layers, and 0.2 eV and 50% in the falls). No measured case was of a large ligand, or on Mo or a compound.", "For 42 random fragments and faces, a search twice as long from another seed differed by 0.010 eV a copy on average over 216 counts (4% of their mean change with coverage), and 0.24 at worst, where no atom of the slab had moved by over 0.8 Å. Where one had, it was 0.037 eV a copy on average over 69 counts (11% of their mean change with coverage), and 0.23 at worst.", "In 54 random cases with no spin in the narrower cells, VASP's r²SCAN+rVV10 gave the changes in a copy's mean energy with coverage within 0.011 eV of this program's on average (2.4% of their mean size), and 0.05 eV at worst."], "search": "At each count the learned potential PET-MAD began 80 to 96 relaxations, of ordered and random arrangements and of changes to the lowest. Another learned potential also ranked the lowest, with short anneals. DFT relaxed up to 5 of each count, and a lower one may exist.", "reaction": "CH4(g) + H2O(g) → CH3O* + 1.5 H2(g)", "how_to_read": "A further copy's energy is the mean for those added since the row before. Structures have z from the clean slab's highest atom, and leave out H. Distances between copies leave out H. Only the last listed copy vibrates, with everything else still, and it needn't be a typical one.", "clean_face_in_rev-vdW-DF2": {"sides_Å": [[13.3, 0.0], [-5.96, 11.88]], "repeats_of_its_smallest_cell": 4, "work_function_eV": 5.07, "highest_atoms_Å": "Si 3.23 7.17 -1.88; Si -1.58 10.14 -1.88; Si 8.04 4.20 -1.88; Si -0.44 1.22 -1.88; Si 4.39 10.55 -1.88; Si 5.53 1.64 -1.88; Si 9.20 7.59 -1.88; Si 0.72 4.61 -1.88; Pt 5.21 8.37 -1.12; Pt 0.40 11.34 -1.12; Pt 10.02 5.40 -1.12; Pt 1.54 2.43 -1.12; Pt 10.53 0.98 -1.12; Pt 5.72 3.95 -1.12; Pt -3.91 9.89 -1.12; Pt 0.90 6.92 -1.12; Pt 7.83 1.90 -0.97; Pt 3.02 4.87 -0.96; Pt 6.69 10.82 -0.96; Pt -1.80 7.84 -0.97; Pt 2.43 9.34 -0.97; Pt 3.58 0.42 -0.97; Pt 7.24 6.37 -0.97; Pt -1.24 3.40 -0.97; Si 0.15 9.08 0.00; Si 1.30 0.17 0.00; Si 4.96 6.11 0.00; Si 9.77 3.14 0.00; Si 2.66 11.63 0.00; Si 3.81 2.72 0.00; Si 7.48 8.66 0.00; Si -1.00 5.69 -0.01"}, "layers": [{"copies": 1, "per_nm²": 0.6, "each_further_copy_eV": {"rev-vdW-DF2": -0.47, "r²SCAN+rVV10": -0.58, "optB88-vdW": -0.56, "RPBE": 0.09, "range": "0.67 eV, 158% of their mean size (0.11 eV without RPBE)", "signs": "differ, but only by RPBE's"}, "in_rev-vdW-DF2": {"copies_by_their_bonds": {"O to 1 Si": 1}, "bonds_to_the_slab_Å": {"O–Si": "1.64"}, "mean_bader_charge_e": -0.78, "work_function_eV": 4.88, "largest_move_of_a_slab_atom_Å": 0.07, "the_last_copy's_wavenumbers_cm-1": "34 93 106 150 245 562 1040 1131 1151 1423 1433 1439 2910 2974 3029", "structure_Å": "C 8.76 8.94 2.37; O 7.70 8.44 1.55"}}, {"copies": 4, "per_nm²": 2.5, "each_further_copy_eV": {"rev-vdW-DF2": -0.52, "r²SCAN+rVV10": -0.64, "optB88-vdW": -0.62, "RPBE": 0.07, "range": "0.71 eV, 154% of their mean size (0.12 eV without RPBE)", "signs": "differ, but only by RPBE's"}, "mean_of_all_copies_eV": {"rev-vdW-DF2": -0.51, "r²SCAN+rVV10": -0.62, "optB88-vdW": -0.61, "RPBE": 0.08}, "in_rev-vdW-DF2": {"copies_by_their_bonds": {"O to 1 Si": 4}, "bonds_to_the_slab_Å": {"O–Si": "1.64"}, "to_the_nearest_other_copy_Å": "3.59", "mean_bader_charge_e": -0.79, "work_function_eV": 4.45, "largest_move_of_a_slab_atom_Å": 0.07, "the_last_copy's_wavenumbers_cm-1": "57 88 100 146 247 557 1034 1135 1154 1424 1437 1445 2923 2997 3025", "structure_Å": "C 9.13 4.31 2.34; O 9.50 3.17 1.55; C -0.49 10.26 2.34; O -0.13 9.11 1.55; C 0.33 5.64 2.34; O -0.85 5.46 1.55; C 4.00 11.59 2.34; O 2.82 11.40 1.55"}}, {"copies": 6, "per_nm²": 3.8, "each_further_copy_eV": {"rev-vdW-DF2": -0.51, "r²SCAN+rVV10": -0.62, "optB88-vdW": -0.63, "RPBE": 0.11, "range": "0.74 eV, 158% of their mean size (0.12 eV without RPBE)", "signs": "differ, but only by RPBE's"}, "mean_of_all_copies_eV": {"rev-vdW-DF2": -0.51, "r²SCAN+rVV10": -0.62, "optB88-vdW": -0.62, "RPBE": 0.09}, "in_rev-vdW-DF2": {"copies_by_their_bonds": {"O to 1 Si": 6}, "bonds_to_the_slab_Å": {"O–Si": "1.65"}, "to_the_nearest_other_copy_Å": "3.57 to 3.65", "mean_bader_charge_e": -0.79, "work_function_eV": 4.22, "largest_move_of_a_slab_atom_Å": 0.08, "the_last_copy's_wavenumbers_cm-1": "58 93 102 150 249 557 1032 1135 1154 1423 1437 1443 2919 2988 3020", "structure_Å": "C 9.11 4.31 2.33; O 9.52 3.17 1.56; C -0.51 10.28 2.33; O -0.14 9.12 1.56; C 0.68 1.43 2.30; O 1.00 0.25 1.56; C 0.34 5.67 2.34; O -0.84 5.45 1.56; C 8.88 8.61 2.32; O 7.68 8.42 1.57; C 4.04 11.51 2.32; O 2.82 11.40 1.56"}}, {"copies": 8, "per_nm²": 5.1, "each_further_copy_eV": {"rev-vdW-DF2": -0.56, "r²SCAN+rVV10": -0.66, "optB88-vdW": -0.68, "RPBE": 0.08, "range": "0.76 eV, 154% of their mean size (0.12 eV without RPBE)", "signs": "differ, but only by RPBE's"}, "mean_of_all_copies_eV": {"rev-vdW-DF2": -0.52, "r²SCAN+rVV10": -0.63, "optB88-vdW": -0.63, "RPBE": 0.09}, "in_rev-vdW-DF2": {"copies_by_their_bonds": {"O to 1 Si": 8}, "bonds_to_the_slab_Å": {"O–Si": "1.65"}, "to_the_nearest_other_copy_Å": "3.62", "mean_bader_charge_e": -0.79, "work_function_eV": 4.03, "largest_move_of_a_slab_atom_Å": 0.06, "the_last_copy's_wavenumbers_cm-1": "72 96 109 150 253 552 1031 1136 1153 1423 1436 1444 2913 2984 3011", "structure_Å": "C 8.85 8.59 2.32; O 7.65 8.42 1.57; C 5.19 2.65 2.32; O 3.98 2.48 1.57; C 0.37 5.62 2.33; O -0.84 5.45 1.57; C 4.04 11.56 2.33; O 2.83 11.40 1.57; C 9.10 4.34 2.33; O 9.49 3.18 1.57; C -0.53 10.28 2.33; O -0.14 9.12 1.57; C 0.62 1.37 2.32; O 1.01 0.21 1.57; C 4.28 7.31 2.32; O 4.68 6.15 1.57"}}, {"copies": 9, "per_nm²": 5.7, "mean_of_all_copies_eV": {"rev-vdW-DF2": -0.37, "r²SCAN+rVV10": -0.47, "optB88-vdW": -0.49, "RPBE": 0.28}, "in_rev-vdW-DF2": {"copies_by_their_bonds": {"O to 1 Si": 9}, "bonds_to_the_slab_Å": {"O–Si": "1.63 to 1.66"}, "to_the_nearest_other_copy_Å": "2.53 to 3.64", "mean_bader_charge_e": -0.8, "work_function_eV": 3.97, "largest_move_of_a_slab_atom_Å": 1.68, "the_last_copy's_wavenumbers_cm-1": "94 147 151 177 266 533 1096 1134 1157 1420 1422 1433 2891 2966 2989", "structure_Å": "C -0.01 0.17 2.31; O 1.21 0.22 1.57; C 9.73 -0.39 2.40; O 8.59 -0.46 1.55; C 8.89 8.48 2.27; O 7.64 8.48 1.57; C 8.95 4.27 2.29; O 9.45 3.15 1.55; C 4.33 7.19 2.37; O 4.86 6.09 1.62; C 1.14 3.31 3.24; O 1.23 3.64 1.85; C -0.64 10.38 2.23; O -0.19 9.22 1.53; C -0.34 6.21 2.58; O -1.10 5.50 1.60; C 4.94 2.30 1.88; O 3.58 2.68 1.92"}}, {"copies": 10, "per_nm²": 6.3, "mean_of_all_copies_eV": {"rev-vdW-DF2": -0.24, "r²SCAN+rVV10": -0.33, "optB88-vdW": -0.37, "RPBE": 0.45}, "in_rev-vdW-DF2": {"copies_by_their_bonds": {"O to 1 Si": 10}, "bonds_to_the_slab_Å": {"O–Si": "1.64 to 1.66"}, "to_the_nearest_other_copy_Å": "2.65 to 3.13", "mean_bader_charge_e": -0.8, "work_function_eV": 3.85, "largest_move_of_a_slab_atom_Å": 1.63, "the_last_copy's_wavenumbers_cm-1": "105 116 149 179 293 550 1056 1131 1155 1413 1434 1452 2922 2984 3002", "structure_Å": "C 0.49 1.44 2.19; O 1.02 0.29 1.53; C 4.16 7.39 2.19; O 4.69 6.23 1.53; C 5.07 -0.14 2.50; O 6.25 0.53 2.04; C -4.56 5.80 2.50; O -3.38 6.47 2.04; C 8.40 9.18 2.44; O 7.53 8.46 1.55; C 4.73 3.24 2.44; O 3.86 2.51 1.55; C 9.60 2.30 2.55; O 9.91 3.25 1.54; C -0.02 8.23 2.55; O 0.28 9.19 1.54; C -0.92 4.84 2.77; O -1.04 5.37 1.45; C 2.75 10.79 2.77; O 2.63 11.32 1.45"}}, {"copies": 12, "per_nm²": 7.6, "mean_of_all_copies_eV": {"rev-vdW-DF2": -0.02, "r²SCAN+rVV10": -0.11, "optB88-vdW": -0.18, "RPBE": 0.7}, "in_rev-vdW-DF2": {"copies_by_their_bonds": {"O to 1 Si": 12}, "bonds_to_the_slab_Å": {"O–Si": "1.65 to 1.67"}, "to_the_nearest_other_copy_Å": "2.63 to 3.26", "mean_bader_charge_e": -0.81, "work_function_eV": 3.59, "largest_move_of_a_slab_atom_Å": 1.48, "the_last_copy's_wavenumbers_cm-1": "112 137 204 229 264 585 1016 1131 1155 1419 1431 1444 2935 3000 3027", "structure_Å": "C 10.17 6.12 3.32; O 10.06 6.52 1.96; C 1.69 3.15 3.32; O 1.58 3.55 1.96; C -1.17 9.52 2.20; O 0.05 9.20 1.54; C 3.64 6.55 2.20; O 4.87 6.22 1.54; C 8.46 3.58 2.20; O 9.68 3.25 1.54; C 8.39 8.94 2.32; O 7.51 8.25 1.43; C -0.02 0.61 2.20; O 1.20 0.28 1.54; C 4.72 3.00 2.32; O 3.84 2.31 1.43; C 3.57 11.91 2.32; O 2.69 11.22 1.43; C 5.35 9.09 3.32; O 5.25 9.49 1.96; C 6.50 0.17 3.32; O 6.39 0.58 1.96; C -0.09 5.97 2.32; O -0.98 5.28 1.43"}}, {"copies": 14, "per_nm²": 8.9, "mean_of_all_copies_eV": {"rev-vdW-DF2": 0.18, "r²SCAN+rVV10": 0.12, "optB88-vdW": 0.0, "RPBE": 0.96}, "in_rev-vdW-DF2": {"copies_by_their_bonds": {"O to 1 Si": 14}, "bonds_to_the_slab_Å": {"O–Si": "1.65 to 1.69"}, "to_the_nearest_other_copy_Å": "2.50 to 3.16", "mean_bader_charge_e": -0.81, "work_function_eV": 3.4, "largest_move_of_a_slab_atom_Å": 1.44, "the_last_copy's_wavenumbers_cm-1": "157 166 221 295 351 590 1019 1147 1176 1433 1434 1456 2921 2987 3055", "structure_Å": "C 2.09 2.94 3.36; O 1.88 3.46 2.05; C 7.26 1.04 3.40; O 6.82 0.56 2.14; C 7.54 4.80 1.97; O 8.63 3.93 1.80; C 3.73 6.55 2.18; O 4.94 6.16 1.53; C -1.51 10.68 2.71; O -1.60 9.93 1.50; C 0.21 0.62 2.19; O 1.39 0.20 1.51; C 10.64 1.93 2.30; O 10.74 2.75 1.13; C -0.50 5.04 2.80; O -0.81 5.27 1.43; C 3.00 10.46 2.59; O 3.02 11.19 1.37; C 8.66 8.96 2.23; O 7.80 8.24 1.32; C 0.69 7.95 2.33; O 0.86 8.95 1.33; C -3.30 6.14 3.42; O -3.00 6.61 2.12; C 5.83 8.93 3.39; O 5.61 9.45 2.08; C 4.89 2.73 2.18; O 3.97 2.14 1.26"}}, {"copies": 16, "per_nm²": 10.1, "mean_of_all_copies_eV": {"rev-vdW-DF2": 0.35, "r²SCAN+rVV10": 0.29, "optB88-vdW": 0.19, "RPBE": 1.22}, "in_rev-vdW-DF2": {"copies_by_their_bonds": {"O to 1 Si": 16}, "bonds_to_the_slab_Å": {"O–Si": "1.65 to 1.70"}, "to_the_nearest_other_copy_Å": "2.50 to 2.95", "mean_bader_charge_e": -0.8, "work_function_eV": 3.66, "largest_move_of_a_slab_atom_Å": 1.54, "the_last_copy's_wavenumbers_cm-1": "148 154 186 222 301 579 1051 1149 1177 1422 1434 1447 2926 3005 3033", "structure_Å": "C 3.27 5.28 2.93; O 3.76 4.90 1.64; C 11.89 2.72 3.23; O 11.87 2.43 1.83; C 1.62 1.74 2.11; O 2.38 0.66 1.62; C 1.63 8.29 3.66; O 1.72 8.08 2.25; C -1.27 8.14 2.47; O -0.70 8.37 1.17; C 9.48 4.72 2.04; O 9.82 4.00 0.85; C 4.54 2.16 2.75; O 4.61 2.26 1.34; C 4.71 7.77 1.87; O 5.62 6.74 1.49; C 6.70 11.30 2.45; O 7.45 11.35 1.23; C 8.27 7.69 2.17; O 7.54 8.63 1.41; C 6.51 4.84 3.62; O 6.35 4.42 2.27; C -3.53 10.44 3.62; O -3.58 10.09 2.25; C 8.08 1.91 2.29; O 9.48 1.80 2.13; C -0.44 11.16 2.04; O 0.75 10.43 1.77; C 3.39 10.94 2.77; O 3.48 11.09 1.37; C 0.36 5.12 1.97; O -0.90 5.43 1.37"}}, {"copies": 17, "per_nm²": 10.8, "mean_of_all_copies_eV": {"rev-vdW-DF2": 0.5, "r²SCAN+rVV10": 0.46, "optB88-vdW": 0.32, "RPBE": 1.38}, "in_rev-vdW-DF2": {"copies_by_their_bonds": {"O to 1 Si": 17}, "bonds_to_the_slab_Å": {"O–Si": "1.65 to 1.68"}, "to_the_nearest_other_copy_Å": "2.57 to 2.65", "mean_bader_charge_e": -0.81, "work_function_eV": 3.22, "largest_move_of_a_slab_atom_Å": 1.47, "the_last_copy's_wavenumbers_cm-1": "166 184 220 306 361 564 1025 1119 1144 1404 1446 1455 2933 3004 3030", "structure_Å": "C -2.39 9.43 2.05; O -1.44 10.18 1.31; C 3.10 10.41 2.40; O 2.96 11.01 1.11; C -2.20 6.18 3.47; O -2.68 6.09 2.15; C 7.13 0.64 3.50; O 6.86 0.42 2.13; C -0.19 4.51 1.99; O -0.35 5.64 1.15; C 4.03 0.71 2.83; O 3.80 1.13 1.49; C 5.73 9.37 3.58; O 5.65 9.25 2.17; C 5.39 6.01 2.86; O 5.68 6.13 1.47; C 2.53 3.29 3.86; O 2.09 2.84 2.60; C 8.12 7.47 2.25; O 7.93 8.35 1.16; C -4.95 10.89 2.85; O -4.38 11.54 1.72; C 10.17 1.72 2.08; O 10.53 2.80 1.22; C 5.58 3.28 1.79; O 4.24 3.69 1.49; C -0.33 1.51 3.15; O -0.45 1.30 1.76; C 8.57 4.13 2.96; O 8.35 4.21 1.57; C 2.44 6.41 2.13; O 3.33 7.22 1.36; C 0.51 8.72 2.80; O 0.78 8.84 1.41"}}], "denser_layers": "With 18 copies PET-MAD's relaxations left no such layer: one of the slab's atoms left its site (32 starts). DFT didn't try that count. So the last row is where the search ended, and a real layer may saturate before or after it.", "lower_structures": ["In rev-vdW-DF2, with 14 in the cell, a start in which one of the slab's atoms left its site ended 0.17 eV a cell lower, so that layer is at best metastable."], "whether_the_methods_agree_on_further_copies": {"margin_eV": 0.05, "on_each_member's_sign": {"agree": 0, "disagree": 4}, "on_each_pair's_order": {"agree": 0, "disagree": 0, "too_close_to_tell": 6}}, "doubts": ["Some of these results are doubtful; see the notes after them."], "notes_on_the_results": {"doubts": ["With 9, 10, 12, 14, 16, 17 in the cell, atoms of the slab move by up to 1.7 Å, which the listed structures don't show. So those energies include a lifting of atoms or a rebuilding of the face, which wasn't searched for itself. They can lie several eV a cell above the lowest, so no further copy's energy is listed between such a row and the next."]}, "run_times": ["a search for a fragment's layers with the learned potential PET-MAD (196 atoms): 9,346 s on 16 vCPUs (AMD EPYC).", "anneals by molecular dynamics, and relaxations with a learned potential, and not DFT, 10 runs (101 to 181 atoms): 35 to 148 s each on one shared H100.", "relaxations with a learned potential, and not DFT, 10 runs (101 to 181 atoms): 2 to 8 s each on one shared H100.", "rev-vdW-DF2 relaxation of a slab in our DFT code, 43 runs (96 to 181 atoms): 43 to 967 s each on 16 vCPUs (AMD EPYC, Intel Xeon).", "rev-vdW-DF2 single point on a slab in our DFT code, with a search for lower electronic states, 12 runs (96 to 181 atoms): 25 to 534 s each on 16 vCPUs (AMD EPYC, Intel Xeon).", "r²SCAN+rVV10 single point on a slab in our DFT code, with a search for lower electronic states, 11 runs (96 to 181 atoms): 137 to 400 s each on 16 vCPUs (AMD EPYC, Intel Xeon).", "optB88-vdW single point on a slab in our DFT code, with a search for lower electronic states, 11 runs (96 to 181 atoms): 42 to 92 s each on 16 vCPUs (AMD EPYC).", "RPBE single point on a slab in our DFT code, with a search for lower electronic states, 11 runs (96 to 181 atoms): 25 to 70 s each on 16 vCPUs (AMD EPYC).", "rev-vdW-DF2 force constants of an adsorbate by finite differences in our DFT code, 10 runs (101 to 181 atoms): 877 to 1,172 s each on 16 vCPUs (AMD EPYC)."]}